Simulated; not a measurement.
{"formula": "CsMoO3(IO3)", "space_group": "Pna2_1", "property": "dielectric response", "method": {"name": "r²SCAN perturbation theory, at 0 K", "program": "dft", "known_error": "In our tests against measurements, in r²SCAN, electronic permittivities under 5, in transition metals' compounds, were typically 10% off (4 crystals), and static ones under 20 were 4% off (85, mostly measured at room temperature)."}, "notes": ["The indices and the reflectance, at normal incidence, hold well below the gap and above the vibrations, and the polarisability is by Clausius and Mossotti's relation. A single permittivity is a mean over directions, and the single index and the reflectance follow from the mean electronic permittivity. The principal indices are listed lowest first, and the birefringence is their spread.", "Tensors have x along a and y in the plane of a and b, and a Born tensor is that of the atom at its site's listed position, with a row for each direction of the field. An element's sites are numbered in the structure's order.", "The listed frequencies are harmonic, at Γ and transverse, with each degenerate set given once. Stability away from Γ wasn't calculated.", "The static permittivity is for a cell that keeps its shape, so it leaves out any part from a piezoelectric strain.", "The values leave out spin–orbit coupling.", "The remaining notes are on the crystal's structure and ground state.", "The gap in r²SCAN is typically 20 to 30% too narrow, by our tests."], "structure": {"cell": {"a": 7.926, "b": 10.492, "c": 7.44}, "sites": [["Cs", "4a", 0.0151, 0.1225, 0], ["Mo", "4a", 0.0063, 0.4718, 0.2302], ["I", "4a", 0.2255, 0.7393, 0.0571], ["O", "4a", 0.0569, 0.51, 0.9683], ["O", "4a", 0.0727, 0.1582, 0.5457], ["O", "4a", 0.1385, 0.6425, 0.671], ["O", "4a", 0.1399, 0.6546, 0.2544], ["O", "4a", 0.1896, 0.3862, 0.2619], ["O", "4a", 0.2165, 0.3835, 0.6767]], "relaxed_in": "r²SCAN", "starting_structure": "a measured one from the Crystallography Open Database"}, "values": {"static_permittivity": 12.7, "electronic_permittivity": 3.78, "ionic_permittivity": 8.88, "refractive_index": 1.94, "principal_refractive_indices": [1.892, 1.956, 1.982], "birefringence": 0.09, "reflectance_below_the_gap": 0.103, "electronic_polarisability_Å3_per_formula_unit": 17.8, "static_permittivity_tensor": [[10.2, 0, 0], [0, 8.57, 0], [0, 0, 19.2]], "electronic_permittivity_tensor": [[3.83, 0, 0], [0, 3.58, 0], [0, 0, 3.93]], "born_charges_e": [{"site": "Cs", "mean": 1.43, "tensor": [[1.5, 0.02, -0.01], [-0.14, 1.47, -0.11], [0.03, -0.04, 1.32]]}, {"site": "Mo", "mean": 6.09, "tensor": [[5.23, 0.32, 0.3], [-0.33, 4.66, -0.13], [-0.75, -0.61, 8.39]]}, {"site": "I", "mean": 3.93, "tensor": [[4.99, 0.34, -0.81], [0.58, 3.98, -0.57], [-0.46, 0.03, 2.82]]}, {"site": "O1", "mean": -2.8, "tensor": [[-0.97, -0.18, -0.59], [-0.1, -1.24, 0.33], [-0.5, 0.59, -6.2]]}, {"site": "O2", "mean": -1.72, "tensor": [[-3.19, -0.34, 0.17], [-0.2, -1.16, 0.04], [-0.4, -0.19, -0.81]]}, {"site": "O3", "mean": -1.58, "tensor": [[-1.77, -0.95, 0.44], [-0.87, -1.63, 0.36], [0.38, 0.41, -1.34]]}, {"site": "O4", "mean": -1.91, "tensor": [[-1.82, -1.27, 0.83], [-0.86, -2.28, 0.78], [0.23, 0.42, -1.63]]}, {"site": "O5", "mean": -1.77, "tensor": [[-2.35, 1.07, -0.41], [1.23, -1.49, 0.5], [-0.36, 0.62, -1.46]]}, {"site": "O6", "mean": -1.68, "tensor": [[-1.63, 0.78, 0.26], [0.93, -2.31, -0.74], [0.15, -0.4, -1.1]]}], "infrared_active_frequencies_cm-1": [34, 45, 53, 55, 55, 57, 59, 63, 67, 70, 76, 77, 79, 92, 98, 101, 103, 116, 120, 125, 126, 142, 145, 151, 154, 160, 168, 172, 188, 191, 191, 193, 201, 214, 228, 231, 233, 247, 256, 257, 289, 299, 311, 312, 318, 319, 326, 340, 350, 362, 373, 378, 379, 380, 394, 415, 416, 431, 435, 440, 597, 688, 692, 695, 717, 717, 750, 770, 774, 791, 811, 833, 867, 882, 907, 945, 958, 969], "permittivity_that_each_adds": [0.0, 0.16, 0.02, 0.01, 0.01, 0.06, 0.49, 0.61, 0.0, 0.49, 0.0, 0.0, 0.29, 0.0, 0.07, 0.06, 0.18, 0.46, 0.01, 0.01, 0.24, 0.06, 0.01, 0.01, 0.59, 0.03, 0.11, 0.02, 0.07, 0.74, 0.35, 0.43, 0.07, 0.28, 0.18, 0.03, 0.0, 0.02, 0.0, 0.0, 0.07, 0.06, 0.0, 0.05, 0.83, 0.07, 0.18, 0.01, 0.03, 0.03, 0.01, 0.0, 0.0, 0.04, 0.0, 0.03, 0.03, 0.01, 0.0, 0.01, 0.58, 0.18, 0.01, 0.1, 0.07, 0.0, 0.06, 0.02, 0.0, 0.04, 0.04, 0.02, 0.01, 0.07, 0.0, 0.0, 0.02, 0.0], "other_optical_frequencies_cm-1": [34, 51, 55, 58, 82, 96, 99, 133, 143, 151, 159, 188, 200, 219, 250, 323, 346, 369, 374, 393, 429, 597, 711, 773, 802, 894, 941], "highest_polar_longitudinal_frequency_cm-1": 969}, "ground_state": {"method": "r²SCAN", "program": "dft", "energy_above_hull_meV_per_atom": 0, "magnetic_order": "none"}, "notes_on_the_results": {"notes": ["Of the 8.88 that the ions add to the mean permittivity, 0.83 comes from the vibration at 318 cm⁻¹ (kinetic energy 88% O) and 0.74 from that at 191 cm⁻¹ (77% O and 18% Mo). The lowest vibration that adds 0.1 or more is at 45 cm⁻¹ (72% Cs, 15% Mo and 12% O), and adds 0.16. The polar vibrations' mean frequency, weighted by what each adds and taken over inverse squares, is 110 cm⁻¹.", "The lowest optical vibration's kinetic energy is 60% Cs, 19% I and 18% O, and the highest one's 93% O."]}, "run_times": {"this_property": ["r²SCAN DFPT Γ-point phonons, permittivity and Born charges with their ground state (36 atoms, 24 k-points, further k-points of its own for the field's response): 6.5 min on 16 vCPUs (Intel Xeon)."]}}